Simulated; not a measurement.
{"formula": "LaY2Ni9", "space_group": "R-3m", "property": "magnetic moments under pressure", "method": {"name": "r²SCAN, from cells of slightly less and more volume with the shape and atoms relaxed, at 0 K", "program": "dft", "known_error": "In our tests of r²SCAN on three strongly magnetic metals, the net moment's fall with pressure was within 12% of the measured one in two of them, but three times too small in YFe₂, and in 29 crystals whose d ln m/d ln V was 1 or more, another meta-GGA found no magnetic order in half, and typically differed by a factor of two in the rest."}, "caution": "The crystal's structure or ground state is in some doubt; see the notes after the results.", "structure": {"cell": {"a": 4.987, "c": 24.167}, "sites": [["La", "3a", 0, 0, 0], ["Y", "6c", 0, 0, 0.1398], ["Ni", "3b", 0, 0, 0.5], ["Ni", "6c", 0, 0, 0.333], ["Ni", "18h", 0.1661, 0.8339, 0.2505]], "relaxed_in": "r²SCAN", "starting_structure": "a calculated one from the Open Quantum Materials Database"}, "values": {"log_moment_slope_with_log_volume": 3.34, "hydrostatic_bulk_modulus_GPa": 136}, "ground_state": {"method": "r²SCAN", "program": "dft", "energy_above_hull_meV_per_atom": 5, "magnetic_order": "ferromagnetic"}, "notes_on_the_results": {"notes": ["With 2% less and more volume (steps of 0.02 in ln V), and the shape and atoms relaxed, in the same magnetic order, the pressure changes by +2.84 and −2.61 GPa, which is a bulk modulus of 136 GPa. Each 1% of volume changes a by 0.34% and c by 0.32%.", "The integral of the spin density's size, which is 0.26 μB per atom, changes by −6.86% when squeezed and by +6.51% when stretched, so d ln m/d ln V is 3.34. The net moment changes by −0.105 and +0.092 μB per formula unit.", "The remaining notes are on the crystal's structure and ground state.", "DFT often gives a metal weak moments that the real one lacks, so this one's may not be real."]}, "run_times": {"this_property": ["r²SCAN relaxation in a fixed cell, 5 runs (12 atoms, 500 k-points, spin-polarised): from 19 s (1 step) to 43 s (3 steps) on 16 vCPUs (AMD EPYC), summing to 2.5 min."]}}